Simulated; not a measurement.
{"formula": "Ba2CeHgSe5", "space_group": "Cmc2_1", "property": "electric field gradients and quadrupole couplings", "method": {"name": "r²SCAN+rVV10", "program": "dft", "known_error": "These runs use's own PAW data, which differ from the ground state's."}, "notes": ["The gradients are for atoms at rest. Vzz is the tensor's principal value of largest size. A coupling is the size of eQVzz/h, for the isotope's tabulated quadrupole moment Q (Stone, IAEA, INDC(NDS)-0833, 2021). A site's number counts its element's sites in the structure's order.", "Spin–orbit coupling is left out, which can move the gradients at and beside Ce and Hg. In our tests it moved some heavy elements' by next to nothing, and Bi's in Bi₂Se₃ by over half.", "We haven't compared a gradient at Hg with measurement, so the known error doesn't cover it.", "The remaining notes are on the crystal's structure and ground state.", "r²SCAN leaves the 4f electron of trivalent Ce at the Fermi level, which can make an insulator a metal. A partly filled 4f shell has several states in r²SCAN, and a calculation can end in one that is up to 0.1 eV per atom above the lowest.", "Without spin–orbit coupling, a narrow gap in r²SCAN+rVV10 of a compound of Sb, Te, Hg or Tl can be too wide as well as too narrow.", "With spin–orbit coupling a gap in r²SCAN+rVV10 is usually too narrow, so it needn't be nearer the real one than the gap without."], "caution": "Some of these results are doubtful; see the notes after them.", "structure": {"cell": {"a": 4.344, "b": 18.699, "c": 13.22}, "sites": [["Ba", "4a", 0, 0.1138, 0], ["Ba", "4a", 0, 0.1263, 0.3731], ["Ce", "4a", 0, 0.2049, 0.6759], ["Hg", "4a", 0, 0.4594, 0.2412], ["Se", "4a", 0, 0.0534, 0.6287], ["Se", "4a", 0, 0.2912, 0.0336], ["Se", "4a", 0, 0.3051, 0.3212], ["Se", "4a", 0, 0.3539, 0.6837], ["Se", "4a", 0, 0.4961, 0.9235]], "relaxed_in": "r²SCAN+rVV10", "starting_structure": "a calculated one from the Alexandria database"}, "values": {"sites": {"Ba1": {"Vzz_1e21_V_per_m2": -5.95, "asymmetry": 0.98, "isotope": "137Ba", "quadrupole_coupling_size_MHz": 33.9, "highest_NQR_line_MHz": 19.5}, "Ba2": {"Vzz_1e21_V_per_m2": 5.35, "asymmetry": 0.27, "isotope": "137Ba", "quadrupole_coupling_size_MHz": 30.5, "highest_NQR_line_MHz": 15.4}, "Ce": {"Vzz_1e21_V_per_m2": null}, "Hg": {"Vzz_1e21_V_per_m2": 38.6, "asymmetry": 0.43, "Vzz_axis": "at 89° to its shortest bond (to Se)", "isotope": "201Hg", "quadrupole_coupling_size_MHz": 362, "highest_NQR_line_MHz": 186}, "Se1": {"Vzz_1e21_V_per_m2": -17.6, "asymmetry": 0.81}, "Se2": {"Vzz_1e21_V_per_m2": -2.75, "asymmetry": 0.26}, "Se3": {"Vzz_1e21_V_per_m2": 3.32, "asymmetry": 0.24}, "Se4": {"Vzz_1e21_V_per_m2": -2.09, "asymmetry": 0.57}, "Se5": {"Vzz_1e21_V_per_m2": 30.1, "asymmetry": 0.09}}}, "ground_state": {"method": "r²SCAN+rVV10", "program": "dft", "energy_above_hull_meV_per_atom": 0, "magnetic_order": "none"}, "notes_on_the_results": {"notes": ["In 10²¹ V/m², Vzz comes out as +8.11 (asymmetry 0.27) at Ce. That isn't given as a value, since the f shell may be partly filled, and this calculation can't be relied on for which of its orbitals are filled.", "Where the asymmetry is near 1, Vzz's sign and axis say little.", "The remaining notes are on the crystal's structure and ground state.", "The ground state's band edges weren't searched for again with spin–orbit coupling, so its gap with that may be too wide.", "Its Ce comes out tetravalent, with no moment, which is doubtful in a compound without N, O, F or Cl: in our tests Ce was trivalent in all 30 such compounds that had a gap and a measured structure, though most of their formulas ask for that. So the real crystal, if it exists, may have moments on Ce, and then a narrower gap or none, whatever the method's usual error."]}, "run_times": {"this_property": ["r²SCAN+rVV10 single point with electric field gradients (18 atoms, 80 k-points): 42 s on 4 vCPUs (Intel Xeon)."]}}